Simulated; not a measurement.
{"formula": "SrLaTi2O6", "space_group": "Pc", "property": "magnetic ground state among collinear orders", "method": {"name": "r²SCAN+U (U = 1.4 eV on Ti)", "program": "dft", "known_error": "On oxides and halides with a U in our tests, it told rightly whether a magnet has a net moment or is an antiferromagnet in 158 of 184, missed measured ordered moments by 0.3 μB on average, and gave an order to 10 of 11 that really have none. Its competing phases and elements may have used any of our builds. Put on one zero, their energies agreed within 0.13 meV per atom in nine of ten, but about one magnetic run in fifty ended in another state."}, "notes": ["The moments are spins alone, and a site's is that within a sphere whose radius is about 0.4 of its atom's shortest bond.", "A label such as Ti1 counts that element's sites, in the structure's order.", "A U can give moments to a compound with one d electron that really has none, as it does the metal SrVO₃, and VO₂, whose ions really pair.", "With a U, an order of the d orbitals can distort a crystal far more than it really does."], "caution": "Some of these results are doubtful; see the notes after them.", "structure": {"cell": {"a": 5.573, "b": 5.553, "c": 9.635, "beta": 124.87}, "sites": [["Sr", "2a", 0, 0.2283, 0], ["La", "2a", 0.4927, 0.2788, 0.4989], ["Ti", "2a", 0.2474, 0.248, 0.7501], ["Ti", "2a", 0.7456, 0.2495, 0.2488], ["O", "2a", 0.0036, 0.4763, 0.7789], ["O", "2a", 0.0721, 0.0292, 0.2838], ["O", "2a", 0.4387, 0.4817, 0.2201], ["O", "2a", 0.4959, 0.0314, 0.7149], ["O", "2a", 0.5446, 0.26, 0.9942], ["O", "2a", 0.9354, 0.2428, 0.5045]], "relaxed_in": "r²SCAN+U (U = 1.4 eV on Ti)", "starting_structure": "a guess, made by putting other elements into another crystal's structure, and relaxing or resizing it with learned potentials"}, "values": {"magnetic_order": "ferromagnetic", "kind_of_order_is_decided_in_this_method": true, "net_moment_μB_per_formula_unit": 1.0, "magnetisation_T": 0.095, "site_moments_μB": {"Ti1": 0.14, "Ti2": 0.57}, "list_of_orders": [{"order": "parallel spins", "energy_meV_per_magnetic_atom": 0}, {"order": "spins opposed in 1/3 of the Ti–Ti pairs at 3.93 Å and half at 5.56 Å", "energy_meV_per_magnetic_atom": 13.9}, {"order": "spins opposed in 1/3 of the Ti–Ti pairs at 3.93 Å and 2/3 at 5.56 Å", "energy_meV_per_magnetic_atom": 24}, {"order": "spins opposed in 2/3 of the Ti–Ti pairs at 3.93 Å and 2/3 at 5.56 Å", "energy_meV_per_magnetic_atom": 41}]}, "ground_state": {"method": "r²SCAN+U", "program": "dft", "energy_above_hull_meV_per_atom": 4}, "notes_on_the_results": {"notes": ["By their coarse meshes of k-points, the list's energies can be several meV off.", "The crystal's relaxation began in space group Pmn2_1 with 20 atoms in the primitive cell, and didn't keep that symmetry.", "This is the lowest state found from 13 collinear starts. The list's distances and energies, per magnetic atom, are from rougher runs with fewer k-points, on the structure relaxed from parallel spins. With the two compared states relaxed and with the full k-points, the best other state (spins opposed in half of the pairs at 5.56 Å) lies 1.3 meV per magnetic atom higher. The list leaves out further states, from +21 up. The atoms that count as magnetic here are half of the Ti.", "The electrons with a U may settle in several states, and this is the lowest that a search found in this cell. The orbitals with a U have less symmetry than the starting structure, and the atoms were free to follow."]}}